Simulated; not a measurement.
{"formula": "NiV2O6", "space_group": "P4_2/mnm", "property": "band gap", "method": {"name": "HSE06, without phonons or spin–orbit coupling", "program": "dft", "known_error": "In our tests on 44 magnetic insulators of 3d metals, HSE06 missed the measured gap, mostly an edge of absorption, by 0.7 eV on average, and was usually too wide."}, "notes": ["Whether the gap is direct is judged in the zone of the magnetic cell, which is twice as large as the crystal's primitive cell and folds its bands.", "The remaining notes are on the crystal's structure and ground state.", "r²SCAN+U can choose the wrong magnetic order, or give one to a crystal that really has none."], "caution": "The crystal's structure or ground state is in some doubt; see the notes after the results.", "structure": {"cell": {"a": 4.558, "c": 8.483}, "sites": [["Ni", "2a", 0, 0, 0], ["V", "4e", 0, 0, 0.3286], ["O", "4f", 0.315, 0.315, 0], ["O", "8j", 0.2956, 0.2956, 0.3191]], "relaxed_in": "r²SCAN+U (U = 2.4 eV on Ni and 1 eV on V)", "starting_structure": "a calculated one from the Open Quantum Materials Database"}, "values": {"band_gap_eV": 1.54, "gap_type": "direct", "least_direct_gap_eV": 1.54, "sizes_of_the_largest_moments_within_atomic_spheres_μB": {"Ni": 1.67}}, "ground_state": {"method": "r²SCAN+U", "program": "dft", "energy_above_hull_meV_per_atom": 95, "band_gap_eV": 0.83, "magnetic_order": "antiferromagnetic"}, "notes_on_the_results": {"notes": ["The remaining notes are on the crystal's structure and ground state.", "Another structure of this formula, a measured one (COD 2002496) in space group P-1, lies 94 meV per atom below the crystal."]}, "run_times": {"this_property": ["HSE06 single point with band energies (36 atoms, 45 k-points, bands at 9 k-points, spin-polarised): 1.7 min on 32 vCPUs (AMD EPYC)."]}}